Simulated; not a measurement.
{"formula": "BaAuGe2", "space_group": "Cmcm", "property": "relaxed structure and formation energy", "method": {"name": "r²SCAN", "program": "dft", "known_error": "On alloys and other crystals with few anions or none in our tests, it missed measured formation enthalpies by 0.05 eV per atom and volumes by 1.5% on average. Its competing phases and elements may have used any of our builds. Put on one zero, their energies agreed within 0.13 meV per atom in nine of ten, but about one magnetic run in fifty ended in another state."}, "notes": ["A learned potential took the relaxation's first steps, and DFT finished it. No distortion of lower symmetry was looked for, except any that an order of spins or orbitals brings, so the crystal may be unstable against one.", "The values with spin–orbit coupling rest on a further run, with no atom moved. All the others leave it out.", "The hull is built from a list of measured and predicted phases of these elements, in the same method. Most of those were relaxed by a learned potential and then loosely by DFT, which in a few left the potential's cell as it was.", "In our tests the cohesive energies of 22 transition metals missed by 0.4 eV per atom on average, and a compound carries its elements' errors in proportion.", "The states at the Fermi level are averaged over about 0.1 eV.", "The formation energy is relative to bcc Ba, fcc Au and diamond Ge."], "caution": "Some of these results are doubtful; see the notes after them.", "structure": {"cell": {"a": 4.394, "b": 12.763, "c": 7.514}, "sites": [["Ba", "4c", 0, 0.1614, 0.25], ["Au", "4c", 0, 0.8955, 0.25], ["Ge", "8f", 0, 0.41, 0.069]], "relaxed_in": "r²SCAN", "before_relaxation": {"source": "a guess, made by putting other elements into another crystal's structure, and relaxing or resizing it with learned potentials", "space_group": "Cmcm", "cell": {"a": 4.4, "b": 12.645, "c": 7.489}, "sites": [["Ba", "4c", 0, 0.1566, 0.25], ["Au", "4c", 0, 0.8921, 0.25], ["Ge", "8f", 0, 0.4094, 0.0704]]}}, "values": {"formation_energy_eV_per_atom": -0.584, "energy_above_hull_meV_per_atom": 9, "cohesive_energy_eV_per_atom": 3.89, "band_gap_eV": 0.0, "states_at_fermi_level_per_eV_per_atom": 0.26, "unenhanced_sommerfeld_coefficient_mJ_per_K2_per_mol_of_atoms": 0.6, "density_g_per_cm3": 7.56, "volume_Å3_per_atom": 26.34, "magnetic_order": "none", "formation_energy_with_spin_orbit_eV_per_atom": -0.592, "band_gap_with_spin_orbit_eV": 0.0, "states_at_fermi_level_with_spin_orbit_per_eV_per_atom": 0.26, "dimensions_of_bonding": 3, "is_polar": false, "nearest_neighbours_Å": {"Ge–Ge": 2.52, "Au–Ge": 2.59, "Ba–Ge": 3.38}, "neighbours": {"Ba": "6 Ge (4 at 3.38 and 2 at 3.45 Å) and 5 Au (1 at 3.39, 2 at 3.71 and 2 at 3.83 Å) [4 more Ge at 4.12 Å]", "Au": "4 Ge at 2.59 Å and 5 Ba (1 at 3.39, 2 at 3.71 and 2 at 3.83 Å)", "Ge": "2 Ge at 2.52 and 2.72 Å, 2 Au at 2.59 Å and 3 Ba (2 at 3.38 and 1 at 3.45 Å) [2 more Ba at 4.12 Å]"}, "lowest_mixture_of_other_formulas": [{"formula": "Ba2AuGe3", "space_group": "Fmmm", "share_of_atoms": 0.486, "formation_energy_eV_per_atom": -0.731, "structure_is_from": "OQMD"}, {"formula": "Ba4Au3Ge20", "space_group": "Pm-3n", "share_of_atoms": 0.285, "formation_energy_eV_per_atom": -0.365, "structure_is_from": "the Materials Project"}, {"formula": "BaAu3Ge", "space_group": "P4/nmm", "share_of_atoms": 0.229, "formation_energy_eV_per_atom": -0.582, "structure_is_by_analogy": true}], "energy_above_that_mixture_meV_per_atom": 9}, "notes_on_the_results": {"notes": ["Learned potentials relaxed some other structures of this formula and put them higher, and DFT didn't calculate them, so one may still be lower.", "The relaxed crystal is itself among the listed phases, one built by analogy with a form of BaLaSi₂.", "No moments survive from a start with parallel spins.", "Its electrons could fill whole bands, but these overlap the next by at least 1.76 eV."]}, "run_times": {"relaxation_and_ground_state": ["The learned potential PET-MAD, first guess at the structure, which DFT may not use (8 atoms): 8 s on 4 vCPUs (AMD EPYC).", "r²SCAN single point, 4 runs (8 atoms): from 10 s (144 k-points, light settings) to 22 s (432 k-points) on 4 vCPUs (Intel Xeon), summing to 59 s.", "r²SCAN relaxation (8 atoms, 192 k-points, 5 steps): 9 s on 16 vCPUs (AMD EPYC).", "r²SCAN single point with band energies (8 atoms, 216 k-points, bands at 208 k-points): 9 s on 16 vCPUs (AMD EPYC).", "r²SCAN single point with density of states (8 atoms, 96 k-points, 768-point k-mesh for the density of states): 84 s on 4 vCPUs (Intel Xeon).", "r²SCAN+SOC single point with density of states (8 atoms, 96 k-points, 768-point k-mesh for the density of states): 45 s on 16 vCPUs (AMD EPYC).", "Together these used 27 vCPU-minutes."]}}